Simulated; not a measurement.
{"formula": "Sr4LaZn5", "space_group": "P4/mmm", "property": "a calculation that gave no result", "of": {"calculation": "magnetocrystalline anisotropy", "settings": {"functional": "r2SCAN", "self-consistent": false}}, "method": {"name": "magnetocrystalline anisotropy, for the crystal as relaxed in r²SCAN", "program": "dft"}, "caution": "The crystal's structure or ground state is in some doubt; see the notes after the results.", "structure": {"cell": {"a": 3.856, "c": 19.288}, "sites": [["Sr", "2g", 0, 0, 0.1967], ["Sr", "2g", 0, 0, 0.3988], ["La", "1a", 0, 0, 0], ["Zn", "1d", 0.5, 0.5, 0.5], ["Zn", "2h", 0.5, 0.5, 0.0903], ["Zn", "2h", 0.5, 0.5, 0.2989]], "relaxed_in": "r²SCAN", "starting_structure": "a calculated one from the Alexandria database"}, "ground_state": {"method": "r²SCAN", "program": "dft", "energy_above_hull_meV_per_atom": 43, "magnetic_order": "ferromagnetic", "kind_of_order_is_decided_in_this_method": false}, "notes_on_the_results": {"notes": ["The anisotropy is not settled, since the spins' response to spin–orbit coupling could not be solved.", "The remaining notes are on the crystal's structure and ground state.", "The magnetic order is undecided, since a rougher run with opposed spins, which are slight within the atomic spheres, ended near or below parallel spins and wasn't followed up. DFT often gives a metal weak moments that the real one lacks, so this one's may not be real."]}, "run_times": {"this_calculation": ["r²SCAN single point with force-theorem magnetic anisotropy, stopped by an error (10 atoms, 162 k-points, spin-polarised): 59 s on 16 vCPUs (Intel Xeon)."]}}